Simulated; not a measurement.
{"formula": "Sc2ZrSnN", "space_group": "P4/mmm", "property": "optical response and colour of a metal", "method": {"name": "r²SCAN", "program": "dft", "known_error": "In our tests on 21 metals, its reflectance near 633 nm missed the measured one by 4 percentage points in the median, but by 19 to 28 in copper, TiN and AuAl₂, and in an earlier test by 38 in VN."}, "notes": ["The spectrum is that of independent particles, without local fields or spin–orbit coupling. The free electrons' damping isn't calculated, but taken as 0.1 eV. The transitions between bands are smeared by 0.1 eV, and their lifetimes, which would smooth peaks and dips, are left out.", "A reflectance is a flat surface's at normal incidence, and the colour is that of its mirror reflection in daylight. They and ε are means over polarisations. The film is free-standing and has that mean ε, and the sunlight is AM1.5G. The sphere is far smaller than the wavelength, and a value for a range is a mean over photon energy. The dip is the lowest clear local minimum from 390 to 750 nm, and its place is only rough.", "The lowest plasmon is taken as the first energy at which ε₁ rises through zero with an ε₂ under 2, or under 5 if that zero is sharp. The strongest peak of energy loss can lie far higher. Over 8 eV ε₁ often grazes zero, so the plasmon can be many eV wide, and another zero could have counted. Its energy hasn't been tested against measurement."], "values": {"unscreened_plasma_energy_of_free_electrons_eV": 3.84, "least_unscreened_plasma_energy_over_polarisations_eV": 3.59, "polarisation_of_plasmon_and_onset": "along c", "lowest_plasmon_eV": 16.18, "interband_onset_eV": null, "reflectance_percent": {"450 nm": 37, "550 nm": 37, "633 nm": 53, "650 nm": 54}, "permittivity_at_633_nm": {"ε1": -3.1, "ε2": 13}, "dip_in_reflectance": {"wavelength_nm": 490, "reflectance_percent": 34}, "interband_ε2": {"0.5 eV": 19, "0.75 eV": 25, "1 eV": 25, "1.25 eV": 26, "1.5 eV": 23, "2 eV": 12, "3 eV": 13, "5 eV": 9.5}, "plasmonic_quality_−ε1/ε2_at_633_nm": 0.24, "colour_CIELAB": {"L*": 70, "a*": 12, "b*": 5, "C*": 13}, "sunlight_absorbed_by_an_opaque_piece_percent": 49, "daylight_through_a_10_nm_film_percent": 43, "width_of_hyperbolic_range_eV": 0.0, "absorption_of_a_small_sphere_in_water_um2_per_um3": {"400 to 700 nm": 17, "700 to 1350 nm": 6.0}, "mean_interband_ε2_from_800_to_2500_nm": 24}, "structure": {"cell": {"a": 4.419, "c": 4.556}, "sites": [["Sc", "2e", 0, 0.5, 0.5], ["Zr", "1a", 0, 0, 0], ["Sn", "1c", 0.5, 0.5, 0], ["N", "1b", 0, 0, 0.5]], "relaxed_in": "r²SCAN", "starting_structure": "a calculated one from the Alexandria database"}, "ground_state": {"method": "r²SCAN", "program": "dft", "energy_above_hull_meV_per_atom": 92, "magnetic_order": "none"}, "notes_on_the_results": {"notes": ["The free electrons' plasma energy is 3.84 eV (3.6 across c and 4.3 along c). The plasmon is given for light polarised along c, where the crystal conducts best. That polarisation's ε₁ first rises through zero at 2.27 eV, but with an ε₂ of 6.6 that is too damped to count as a plasmon. The lowest zero that is sharp, or has little loss, is the plasmon at 16.18 eV.", "Up to 8 eV, the mean ε₂ of the transitions between bands has local peaks of 27 at 1.3 eV, 15 at 3.4 eV and 10 at 4.7 eV. For light polarised along c, the ε₂ of the transitions between bands is already over 1 at 0.3 eV, the lowest energy that is looked at, so no onset is given. A clear window, in which it stays under 1 just above the plasmon, is looked for only where the plasmon lies under 5 eV.", "At 633 nm, depending on the polarisation, it reflects 50% across c and 58% along c, a contrast of 7 points by the unrounded values.", "Between 0.5 and 5 eV, a small sphere of it in water absorbs with its most prominent peak at 2.16 eV, where its cross-section for each volume is 24 μm² per μm³ and ε is −2.7 + 6.9i for the polarisation that absorbs most. By 5 eV that cross-section has risen further, to 50. The sphere's plasmon needs ε₁ near −3.5 and a small ε₂.", "From 0.72 eV to 1.39 eV, ε₁ is negative for one polarisation and positive for another, and that is the widest of several such stretches. But to count as hyperbolic it has to be larger in size than ε₂ in both, and no such range is 0.05 eV wide. Within that stretch it comes nearest at 1.12 eV, where ε is 9.1 + 25i across c and −6.4 + 27i along c."]}, "run_times": {"this_property": ["r²SCAN single point with independent-particle optics (5 atoms, 640 k-points, 320-point k-mesh for the optics, 72 bands, k·p interpolation between the k-points): 29 s on 4 vCPUs (Intel Xeon)."]}}